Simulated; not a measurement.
{"formula": "TiNb(PO4)3", "space_group": "R3c", "property": "piezoelectric response", "method": {"name": "r²SCAN, from the Berry phases and stresses of strained cells, the Born charges and the vibrations at Γ, at 0 K", "program": "dft", "known_error": "In our tests of r²SCAN on three crystals like wurtzite, d₃₃ was 2 to 20% from the measured one, and a soft crystal's coefficients, or those whose electrons' and atoms' parts largely cancel, can be much further off."}, "notes": ["The coefficients are the independent ones of one domain, in Voigt's notation, with x along a and y in the plane of a and b. e is for a held strain, and d for a free crystal. Both change sign in the inverted crystal.", "The remaining notes are on the crystal's structure and ground state.", "In a wide-gap oxide of Ti, V, Nb, Ta, Mo or W, the gap in r²SCAN is typically 0 to 15% below the measured edge of absorption, by our tests."], "caution": "Some of these results are doubtful; see the notes after them.", "structure": {"cell": {"a": 8.625, "c": 22.028}, "sites": [["Ti", "6a", 0, 0, 0.0001], ["Nb", "6a", 0, 0, 0.2186], ["P", "18b", 0.0078, 0.2852, 0.1079], ["O", "18b", 0.0283, 0.2015, 0.7666], ["O", "18b", 0.0336, 0.1981, 0.0522], ["O", "18b", 0.1647, 0.4705, 0.8313], ["O", "18b", 0.1697, 0.4694, 0.1175]], "relaxed_in": "r²SCAN", "starting_structure": "a calculated one from the Materials Project"}, "values": {"largest_longitudinal_e_C_per_m2": 0.11, "largest_longitudinal_d_pC_per_N": 2.3, "largest_shear_d_pC_per_N": 2.2, "size_of_hydrostatic_d_pC_per_N": 1.6, "largest_longitudinal_g_mV_m_per_N": 21.0, "largest_thickness_coupling_k2_percent": 0.2, "largest_shear_thickness_coupling_k2_percent": 0.1, "largest_clamped_film_e31f_C_per_m2": 0.09, "largest_harvesting_figure_GPa": 0.08, "e_C_per_m2": {"e15": 0.03, "e22": 0.04, "e31": -0.08, "e33": -0.11}, "d_pC_per_N": {"d15": 0.5, "d22": 0.3, "d31": 0.3, "d33": -2.3}, "elastic_constants_GPa": {"C11": 236, "C12": 114, "C13": 84.5, "C33": 74.4, "C44": 48.6, "C14": -10.3}}, "ground_state": {"method": "r²SCAN", "program": "dft", "energy_above_hull_meV_per_atom": 0, "magnetic_order": "none"}, "notes_on_the_results": {"notes": ["The longitudinal e is largest in size along c, at −0.11 C/m². Of that, −0.01 comes from the electrons with the atoms held, and −0.10 from the atoms' shifts, to which the vibration at 1059 cm⁻¹ (58% O and 41% P, by kinetic energy) gives −0.44.", "A plate's most nearly longitudinal thickness vibration has a coupling k² of up to 0.2%, with the plate's normal along c. Along it, the static permittivity with the cell held is 12.1, and the stiffness against stretching is 74 GPa. A shear thickness vibration's k² is up to 0.1%, with the normal along (x, y, z) = (0.00, 0.42, 0.91). Its motion is along (x, y, z) = (0.00, −0.64, 0.77), with an e of 0.06 C/m² in size and a stiffness at zero field of 26.1 GPa. The static permittivity along that normal is 12.2.", "In a film that its substrate holds in the plane, the transverse coefficient e₃₁,f, which is the charge on its faces for a stretch in the plane, is up to 0.09 C/m² in size, with the film's normal along (x, y, z) = (0.69, 0.00, 0.73). With that normal, e₃₁,f is −0.09 C/m² for a stretch along (x, y, z) = (0.70, 0.26, −0.66), against −0.01 for one across that. Of the −0.09, 0.00 comes from the electrons with the atoms held, and −0.09 from the atoms' shifts, to which the vibration at 1059 cm⁻¹ (58% O and 41% P, by kinetic energy) gives −0.24. The harvesting figure e₃₁,f²/ε is up to 0.08 GPa, with the normal along (x, y, z) = (0.69, 0.00, 0.73), where the film's relative permittivity is 12.5.", "In size, the largest longitudinal d is 2.3 pC/N, along c. The largest voltage coefficient g of a plate with electrodes on its faces, which is d over the free crystal's permittivity, both along its normal, is 21.0 mV m/N, along c. The largest shear coefficient of any cut is 2.2 pC/N in size, with the field along (x, y, z) = (0.00, 0.57, 0.82), and the shear in a plane that contains the field. The hydrostatic coefficient, which is the polarisation that an equal pressure on all sides gives, is 1.6 pC/N in size. For a field along the polar axis, in whichever sense gives the larger result, the least of the three principal strain coefficients is −0.3 pC/N. That is no further from zero than its error of 0.8 pC/N, so its sign isn't settled."]}, "run_times": {"this_property": ["r²SCAN DFPT Γ-point phonons, permittivity and Born charges with their ground state (34 atoms, 25 k-points, further k-points of its own for the field's response): 72 s on 16 vCPUs (AMD EPYC).", "r²SCAN single point with Berry-phase polarisation, 5 runs (34 atoms, 3×3×3 k-mesh): 34 to 64 s each on 4 vCPUs, summing to 4.0 min.", "Together these used 35 vCPU-minutes."]}}